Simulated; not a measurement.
{"subject": "A step of wet etching: the Si–Si bond of SiH₃–SiH₃, attacked in water by HF₂⁻, with 3 further water molecules", "context": "The cluster is a free molecule that stands for one site of silicon, with no lattice to hold it. The etchant is met in buffered and dilute HF. Clusters and etchants are crossed systematically, so this needn't be a workable etch, and one step's rate isn't a film's etch rate.", "cluster_smiles": "[SiH3:1][SiH3:2]", "etchant_smiles": "[F-:3].F", "numbered_atoms": "1 is the centre, 2 leaves it, and 3 or an atom like it attacks. Protons on N, O, S and halogens are free to move, so the names are of the starting forms.", "total_charge": -1, "method": {"search": "A learned potential (OrbMol-v2), with a correction for the solvent that we fitted to DFT, searched at random for the complexes, intermediates and saddles, with protons passing directly or by way of the other molecules. It kept only paths on which the named etchant breaks the named bond, though a water may bind the centre too, and which leave the cluster's other bonds whole. So an attack by another of the molecules, on another bond or on a capping group may be faster. Most of that search ran on a quicker network that we taught to copy the potential, which then refined the lowest. All structures are closed shells, so no path by way of radicals, or of the solid's own electrons and holes, was searched.", "structures_and_vibrations": "B3LYP-D4 in PySCF, in a C-PCM continuum of water with SMD's radii (but at least 2 Å for metals), then converged the lowest candidates, followed each saddle downhill to both its ends by relaxations in short steps, and gave the vibrations, by differences of its forces. Its basis is def2-SVP on H to F, and def2-TZVP on heavier atoms without the main groups' f functions, with diffuse functions on N, chalcogens and halogens. Every structure, vibration and energy here is from DFT or beyond. ", "energies": "Final energies are single points by PySCF, in the def2-TZVPD basis with density fitting, in SMD's continuum of water at 25 °C, with SMD18's radii for Br and I and at least 2 Å for each metal. Elements past Kr have def2's scalar-relativistic core potentials, and there is no other relativity, no spin–orbit coupling and no counterpoise correction. The second continuum is C-PCM, with 1.2 times the van der Waals radii (1.32 Å for H, and at least 2.4 Å for metals) and no surface tensions. The values in a vacuum are on the same structures. There most ions with two or more negative charges don't bind their last electrons, which only the basis holds in. CCSD(T) is a composite estimate of its basis limit in a vacuum, with ωB97M-V's solvation energy added: Hartree–Fock in quadruple zeta, MP2's correlation extrapolated from triple and quadruple zeta (both by PySCF), and Psi4's DLPNO-CCSD(T) less its local MP2 in triple zeta, with its normal cut-offs, but for a tight one on pairs and looser ones on triples. The bases are jun-cc-pV(n+d)Z for H, B to F and Al to Cl, cc-pwCVnZ for the d block, and aug-cc-pwCVnZ less its highest diffuse shell for the heavier p block, with core potentials from Cu on. The d block's outer cores and the heavier p block's d shells are correlated, and other cores are frozen. On 14 small reactions of ours, the local approximation was 0.014 eV (0.6% of their mean size) from canonical CCSD(T) on average, and at most 0.04 eV (3%), and bound every complex a little too weakly.", "charges_and_bond_orders": "Charges, Wiberg's bond orders (both in intrinsic atomic orbitals) and frontier levels are ωB97M-V's in SMD. Atoms are numbered by their lines in that point's own structure, and angles are in degrees.", "free_energies": "A free energy adds to each method's energy the zero-point and thermal terms of a rigid rotor and harmonic oscillator, with Grimme's free-rotor entropy for soft modes, at 1 mol/L. Each state is the lowest arrangement that was found for it, with no symmetry number or entropy of conformers, so values are for one bond. Changes of conformer and of hydrogen bonds, the moves of protons away from an intermediate's centre or within the reactants' and products' complexes, and a metal's uptake of water are all taken to be fast.", "barriers_and_rates": "The barrier is the largest rise in free energy along the path, from the separate reactants, their complex, or any intermediate that is reached before that rise's top. B3LYP-D4, with estimated thermal terms, judges which minima off the path are so reached. But where such a minimum seemed deep enough to raise the barrier, and its way in lay within about 30 kJ/mol of that top, ωB97M-V at 25 °C settles it for all methods. Every method's barrier is along the path that is lowest by ωB97M-V, which needn't be its own lowest. Rates are Eyring's, with no tunnelling or recrossing. The continuum is that of pure water at 25 °C at every temperature, which is a rough stand-in for a hot or concentrated bath, and its own entropy is counted in the energy. Bringing molecules together costs a gas's entropy here, so a barrier from the separate reactants probably grows too fast with temperature, by roughly 15 kJ/mol in 100 K, and these rates give no reliable activation energy."}, "known_errors": "These calculations missed their check against measurements, in every method. On 31 measured rates of molecules in water, ωB97M-V's barriers are 13 kJ/mol (17%) off on average, which is over a hundredfold in rate. It orders 49 of 53 clearly different pairs of molecules' rates rightly, but its differences are about as far off as the measured ones are large. Against 19 etch rates of Si, Ge and their compounds, each taken as one site's barrier, it's 27 kJ/mol (30%) off, and orders only 16 of 21 clear pairs rightly, so it doesn't predict selectivities. Its 22 activation energies are 30 kJ/mol (51%) too low on average. No molecule tested an oxidation, fluoride's attack on Si, or any bond of Si or Ge but Si–O, and nothing tested HfO₂, ZrO₂, a low-k film or any III–V compound but AlN. For Si–Si and Si–H bonds, ωB97M-V's barriers are 4 kJ/mol (5%) off on average against five etch rates of silicon, in baths with no oxidant. In our own tests, three new searches in place of the one, with an earlier and less thorough way of following them up, moved 102 barriers by 4 kJ/mol (6%) on average, 13 of them by over 10, and by at most 26. Converging and vibrating the structures again in a triple-zeta basis on every atom moved 21 smaller cases' barriers by 1.2 kJ/mol (1.4%) on average, and by at most 4. The forces leave out the grid's response. Adding it, on a finer grid, moved 34 structures' free energies by 0.3 kJ/mol on average (0.4% of a typical barrier), and by at most 3.", "separate_reactants": {"about": "The zero of every level is the cluster alone at 1 mol/L, and the etchant together with its waters at 1 mol/L, each in the continuum. The etchant's waters are arranged as in a further search, for forms with fewer hydrogen bonds, whose softer vibrations lower the free energy. ", "cluster": {"centre": "Si1", "centre's_charge": 0.39, "centre's_neighbours": [{"atoms": "Si1–Si2", "group": "SiH₃, which leaves", "length_ang": 2.348, "bond_order": 1.01, "charge": 0.39}, {"atoms": "Si1–H3", "group": "H", "length_ang": 1.487, "bond_order": 0.96, "charge": -0.13, "angle_from_the_leaving_atom": 110}, {"atoms": "Si1–H4", "group": "H", "length_ang": 1.487, "bond_order": 0.96, "charge": -0.13, "angle_from_the_leaving_atom": 110}, {"atoms": "Si1–H5", "group": "H", "length_ang": 1.487, "bond_order": 0.96, "charge": -0.13, "angle_from_the_leaving_atom": 110}], "highest_filled_eV": -10.248, "lowest_empty_eV": 1.155}, "etchant_with_its_waters": {"molecules": "HF₂⁻ + 3 H₂O", "highest_filled_eV": -11.33, "imaginary_modes_counted_as_real_per_cm": ["52i"]}}, "mechanism": "associative: the centre takes a new group, and the bond breaks afterwards", "lowest_path_found": [{"point": "the reactants' complex", "molecules": "Si₂H₆ + HF₂⁻ + 3 H₂O", "free_energy_at_25_C_kJ_per_mol": {"ωB97M-V": 37.1, "PBE0-D3(BJ)": 34.3, "r²SCAN-D4": 32.9, "LC-ωPBE-D3(BJ)": 37.4, "CCSD(T)": 42.0, "ωB97M-V in C-PCM": 36.6}, "energy_without_thermal_terms_by_ωB97M-V_kJ_per_mol": -18.1, "centre": "Si1", "centre's_charge": 0.38, "centre's_neighbours": [{"atoms": "Si1–Si2", "group": "SiH₃, which leaves", "length_ang": 2.347, "bond_order": 1.01, "charge": 0.39}, {"atoms": "Si1–H8", "group": "H", "length_ang": 1.488, "bond_order": 0.96, "charge": -0.13, "angle_from_the_leaving_atom": 110}, {"atoms": "Si1–H9", "group": "H", "length_ang": 1.483, "bond_order": 0.96, "charge": -0.13, "angle_from_the_leaving_atom": 111}, {"atoms": "Si1–H10", "group": "H", "length_ang": 1.487, "bond_order": 0.96, "charge": -0.13, "angle_from_the_leaving_atom": 110}]}, {"point": "saddle 1", "what": "Between the two ends of its descents, Si1–F4 forms, H14 moves from O7 to F3 and H20 moves from F4 to O7.", "unstable_mode_per_cm": "144i", "that_mode_mostly_changes": ["Si1–F4", "O7–H14", "F4–H20", "F3–H14"], "free_energy_at_25_C_kJ_per_mol": {"ωB97M-V": 77.4, "PBE0-D3(BJ)": 74.0, "r²SCAN-D4": 68.6, "LC-ωPBE-D3(BJ)": 82.0, "CCSD(T)": 91.8, "ωB97M-V in C-PCM": 75.0}, "energy_without_thermal_terms_by_ωB97M-V_kJ_per_mol": 13.0, "centre": "Si1", "centre's_charge": 0.56, "centre's_neighbours": [{"atoms": "Si1–Si2", "group": "SiH₃, which leaves", "length_ang": 2.406, "bond_order": 0.91, "charge": 0.26}, {"atoms": "Si1–F4", "group": "F", "length_ang": 2.125, "bond_order": 0.19, "charge": -0.71, "hydrogen_bonds_accepted": 1, "angle_from_the_leaving_atom": 178}, {"atoms": "Si1–H8", "group": "H", "length_ang": 1.485, "bond_order": 0.92, "charge": -0.17, "angle_from_the_leaving_atom": 97}, {"atoms": "Si1–H9", "group": "H", "length_ang": 1.484, "bond_order": 0.93, "charge": -0.17, "angle_from_the_leaving_atom": 97}, {"atoms": "Si1–H10", "group": "H", "length_ang": 1.485, "bond_order": 0.93, "charge": -0.16, "angle_from_the_leaving_atom": 100}], "other_changing_bonds": [{"atoms": "F3–H14", "length_ang": 1.121, "bond_order": 0.43}, {"atoms": "F4–H20", "length_ang": 1.465, "bond_order": 0.18}, {"atoms": "O7–H14", "length_ang": 1.235, "bond_order": 0.4}, {"atoms": "O7–H20", "length_ang": 1.026, "bond_order": 0.66}]}, {"point": "intermediate 1", "what": "an adduct", "molecules": "Si₂H₆F⁻ + HF + 3 H₂O", "free_energy_at_25_C_kJ_per_mol": {"ωB97M-V": 68.9, "PBE0-D3(BJ)": 67.4, "r²SCAN-D4": 63.0, "LC-ωPBE-D3(BJ)": 78.0, "CCSD(T)": 81.8, "ωB97M-V in C-PCM": 66.4}, "energy_without_thermal_terms_by_ωB97M-V_kJ_per_mol": 3.3, "centre": "Si1", "centre's_charge": 0.63, "centre's_neighbours": [{"atoms": "Si1–Si2", "group": "SiH₃, which leaves", "length_ang": 2.443, "bond_order": 0.86, "charge": 0.21}, {"atoms": "Si1–F4", "group": "F", "length_ang": 1.914, "bond_order": 0.27, "charge": -0.69, "hydrogen_bonds_accepted": 1, "angle_from_the_leaving_atom": 176}, {"atoms": "Si1–H8", "group": "H", "length_ang": 1.491, "bond_order": 0.9, "charge": -0.19, "angle_from_the_leaving_atom": 92}, {"atoms": "Si1–H9", "group": "H", "length_ang": 1.491, "bond_order": 0.9, "charge": -0.19, "angle_from_the_leaving_atom": 92}, {"atoms": "Si1–H10", "group": "H", "length_ang": 1.489, "bond_order": 0.91, "charge": -0.18, "angle_from_the_leaving_atom": 97}]}, {"point": "held point 1", "what": "No lower saddle was found for this part, in which Si1–Si2 breaks. In its place this is the structure relaxed with Si1–Si2 held apart, from which DFT falls to the bonded side when it's let go.", "force_left_on_that_bond_eV_per_ang": 0.14, "free_energy_at_25_C_kJ_per_mol": {"ωB97M-V": 98.3, "PBE0-D3(BJ)": 104.8, "r²SCAN-D4": 98.4, "LC-ωPBE-D3(BJ)": 121.9, "CCSD(T)": 109.3, "ωB97M-V in C-PCM": 94.3}, "energy_without_thermal_terms_by_ωB97M-V_kJ_per_mol": 43.8, "note": "By ωB97M-V, with the thermal terms, it lies under a neighbouring minimum, and so is no barrier from that side.", "centre": "Si1", "centre's_charge": 1.06, "centre's_neighbours": [{"atoms": "Si1–Si2", "group": "SiH₃, which leaves", "length_ang": 3.815, "bond_order": 0.07, "charge": -0.29}, {"atoms": "Si1–F4", "group": "F", "length_ang": 1.641, "bond_order": 0.59, "charge": -0.6, "hydrogen_bonds_accepted": 0, "angle_from_the_leaving_atom": 169}, {"atoms": "Si1–H8", "group": "H", "length_ang": 1.475, "bond_order": 0.92, "charge": -0.17, "angle_from_the_leaving_atom": 79}, {"atoms": "Si1–H9", "group": "H", "length_ang": 1.477, "bond_order": 0.92, "charge": -0.17, "angle_from_the_leaving_atom": 63}, {"atoms": "Si1–H10", "group": "H", "length_ang": 1.473, "bond_order": 0.92, "charge": -0.17, "angle_from_the_leaving_atom": 80}]}, {"point": "intermediate 2", "what": "an intermediate with the bond broken and a new group on the centre", "molecules": "SiH₃F + SiH₃⁻ + HF + 3 H₂O", "free_energy_at_25_C_kJ_per_mol": {"ωB97M-V": 98.6, "PBE0-D3(BJ)": 106.8, "r²SCAN-D4": 99.5, "LC-ωPBE-D3(BJ)": 122.9, "CCSD(T)": 112.4, "ωB97M-V in C-PCM": 91.0}, "energy_without_thermal_terms_by_ωB97M-V_kJ_per_mol": 39.7, "centre": "Si1", "centre's_charge": 1.06, "centre's_neighbours": [{"atoms": "Si1–Si2", "group": "SiH₃, which leaves", "length_ang": 4.087, "bond_order": 0, "charge": -0.28}, {"atoms": "Si1–F3", "group": "F", "length_ang": 1.663, "bond_order": 0.55, "charge": -0.63, "hydrogen_bonds_accepted": 0, "angle_from_the_leaving_atom": 90}, {"atoms": "Si1–H8", "group": "H", "length_ang": 1.472, "bond_order": 0.92, "charge": -0.18, "angle_from_the_leaving_atom": 67}, {"atoms": "Si1–H9", "group": "H", "length_ang": 1.472, "bond_order": 0.92, "charge": -0.18, "angle_from_the_leaving_atom": 55}, {"atoms": "Si1–H10", "group": "H", "length_ang": 1.476, "bond_order": 0.92, "charge": -0.18, "angle_from_the_leaving_atom": 167}]}, {"point": "saddle 2", "what": "Between the two ends of its descents, Si1–F3 forms and H17 moves from F3 to O6.", "unstable_mode_per_cm": "92i", "that_mode_mostly_changes": ["Si1–F3", "O6–H17", "F3–H17"], "free_energy_at_25_C_kJ_per_mol": {"ωB97M-V": 97.8, "PBE0-D3(BJ)": 103.0, "r²SCAN-D4": 94.6, "LC-ωPBE-D3(BJ)": 120.2, "CCSD(T)": 113.8, "ωB97M-V in C-PCM": 94.1}, "energy_without_thermal_terms_by_ωB97M-V_kJ_per_mol": 40.7, "note": "By ωB97M-V, with the thermal terms, it lies under a neighbouring minimum, and so is no barrier from that side.", "centre": "Si1", "centre's_charge": 1.07, "centre's_neighbours": [{"atoms": "Si1–Si2", "group": "SiH₃, which leaves", "length_ang": 4.231, "bond_order": 0, "charge": -0.3}, {"atoms": "Si1–F3", "group": "FH", "length_ang": 2.392, "bond_order": 0.14, "charge": -0.6, "hydrogen_bonds_accepted": 0, "angle_from_the_leaving_atom": 104}, {"atoms": "Si1–F4", "group": "F", "length_ang": 1.663, "bond_order": 0.55, "charge": -0.63, "hydrogen_bonds_accepted": 0, "angle_from_the_leaving_atom": 77}, {"atoms": "Si1–H8", "group": "H", "length_ang": 1.472, "bond_order": 0.92, "charge": -0.18, "angle_from_the_leaving_atom": 54}, {"atoms": "Si1–H9", "group": "H", "length_ang": 1.475, "bond_order": 0.92, "charge": -0.17, "angle_from_the_leaving_atom": 169}, {"atoms": "Si1–H10", "group": "H", "length_ang": 1.473, "bond_order": 0.92, "charge": -0.18, "angle_from_the_leaving_atom": 75}], "other_changing_bonds": [{"atoms": "F3–H17", "length_ang": 1.114, "bond_order": 0.43}, {"atoms": "O6–H17", "length_ang": 1.24, "bond_order": 0.39}]}, {"point": "intermediate 3", "what": "an intermediate with the bond broken and a new group on the centre", "molecules": "SiH₃F₂⁻ + SiH₃⁻ + H₃O⁺ + 2 H₂O", "free_energy_at_25_C_kJ_per_mol": {"ωB97M-V": 96.4, "PBE0-D3(BJ)": 103.1, "r²SCAN-D4": 95.5, "LC-ωPBE-D3(BJ)": 119.3, "CCSD(T)": 115.2, "ωB97M-V in C-PCM": 97.6}, "energy_without_thermal_terms_by_ωB97M-V_kJ_per_mol": 29.0, "centre": "Si1", "centre's_charge": 1.1, "centre's_neighbours": [{"atoms": "Si1–Si2", "group": "SiH₃, which leaves", "length_ang": 4.41, "bond_order": 0, "charge": -0.27}, {"atoms": "Si1–F3", "group": "F", "length_ang": 1.737, "bond_order": 0.45, "charge": -0.69, "hydrogen_bonds_accepted": 0, "angle_from_the_leaving_atom": 80}, {"atoms": "Si1–F4", "group": "F", "length_ang": 1.886, "bond_order": 0.34, "charge": -0.64, "hydrogen_bonds_accepted": 1, "angle_from_the_leaving_atom": 100}, {"atoms": "Si1–H8", "group": "H", "length_ang": 1.484, "bond_order": 0.9, "charge": -0.22, "angle_from_the_leaving_atom": 73}, {"atoms": "Si1–H9", "group": "H", "length_ang": 1.483, "bond_order": 0.9, "charge": -0.22, "angle_from_the_leaving_atom": 50}, {"atoms": "Si1–H10", "group": "H", "length_ang": 1.484, "bond_order": 0.9, "charge": -0.21, "angle_from_the_leaving_atom": 166}]}, {"point": "saddle 3", "what": "Between the two ends of its descents, H14 moves from O5 to Si2 and H20 moves from O7 to O5.", "unstable_mode_per_cm": "760i", "that_mode_mostly_changes": ["O7–H20", "O5–H20"], "free_energy_at_25_C_kJ_per_mol": {"ωB97M-V": 91.0, "PBE0-D3(BJ)": 94.5, "r²SCAN-D4": 84.2, "LC-ωPBE-D3(BJ)": 110.6, "CCSD(T)": 111.5, "ωB97M-V in C-PCM": 91.7}, "energy_without_thermal_terms_by_ωB97M-V_kJ_per_mol": 35.6, "note": "By ωB97M-V, with the thermal terms, it lies under a neighbouring minimum, and so is no barrier from that side.", "centre": "Si1", "centre's_charge": 1.11, "centre's_neighbours": [{"atoms": "Si1–Si2", "group": "SiH₃, which leaves", "length_ang": 4.745, "bond_order": 0, "charge": -0.19}, {"atoms": "Si1–F3", "group": "F", "length_ang": 1.749, "bond_order": 0.44, "charge": -0.69, "hydrogen_bonds_accepted": 0, "angle_from_the_leaving_atom": 84}, {"atoms": "Si1–F4", "group": "F", "length_ang": 1.848, "bond_order": 0.37, "charge": -0.66, "hydrogen_bonds_accepted": 1, "angle_from_the_leaving_atom": 96}, {"atoms": "Si1–H8", "group": "H", "length_ang": 1.487, "bond_order": 0.89, "charge": -0.23, "angle_from_the_leaving_atom": 78}, {"atoms": "Si1–H9", "group": "H", "length_ang": 1.486, "bond_order": 0.89, "charge": -0.22, "angle_from_the_leaving_atom": 43}, {"atoms": "Si1–H10", "group": "H", "length_ang": 1.486, "bond_order": 0.9, "charge": -0.21, "angle_from_the_leaving_atom": 162}], "other_changing_bonds": [{"atoms": "O5–H14", "length_ang": 1.079, "bond_order": 0.58}, {"atoms": "O5–H20", "length_ang": 1.201, "bond_order": 0.43}, {"atoms": "O7–H20", "length_ang": 1.222, "bond_order": 0.41}]}, {"point": "the products' complex", "molecules": "SiH₃F₂⁻ + SiH₄ + 3 H₂O", "free_energy_at_25_C_kJ_per_mol": {"ωB97M-V": -72.9, "PBE0-D3(BJ)": -44.6, "r²SCAN-D4": -59.9, "LC-ωPBE-D3(BJ)": -53.3, "CCSD(T)": -62.3, "ωB97M-V in C-PCM": -70.6}, "energy_without_thermal_terms_by_ωB97M-V_kJ_per_mol": -134.9, "centre": "Si1", "centre's_charge": 1.1, "centre's_neighbours": [{"atoms": "Si1–Si2", "group": "SiH₄, which leaves", "length_ang": 4.121, "bond_order": 0, "charge": 0.57}, {"atoms": "Si1–F3", "group": "F", "length_ang": 1.743, "bond_order": 0.45, "charge": -0.69, "hydrogen_bonds_accepted": 0}, {"atoms": "Si1–F4", "group": "F", "length_ang": 1.864, "bond_order": 0.35, "charge": -0.63, "hydrogen_bonds_accepted": 2}, {"atoms": "Si1–H8", "group": "H", "length_ang": 1.485, "bond_order": 0.9, "charge": -0.21}, {"atoms": "Si1–H9", "group": "H", "length_ang": 1.485, "bond_order": 0.9, "charge": -0.22}, {"atoms": "Si1–H10", "group": "H", "length_ang": 1.485, "bond_order": 0.89, "charge": -0.22}]}], "barrier": {"at_25_C_kJ_per_mol": {"ωB97M-V": 98.6, "PBE0-D3(BJ)": 106.8, "r²SCAN-D4": 99.5, "LC-ωPBE-D3(BJ)": 122.9, "CCSD(T)": 115.2, "ωB97M-V in C-PCM": 97.6}, "range_over_the_methods_kJ_per_mol": 25.3, "that_range_as_percent_of_ωB97M-V's_barrier": 26, "by_ωB97M-V_it_runs": "from the separate reactants to intermediate 2", "its_parts_by_ωB97M-V_kJ_per_mol": {"energy_in_a_vacuum": 24.2, "the_continuum": 15.5, "zero_point_energy": 6.9, "thermal_enthalpy": -3.0, "minus_T_times_entropy": 55.0}, "the_same_rise_by_the_structures'_B3LYP-D4_kJ_per_mol": 120.4}, "rates": [{"celsius": 25, "barrier_by_ωB97M-V_kJ_per_mol": 98.6, "log10_of_the_rate_per_second_with_1_mol_per_L_of_etchant": {"ωB97M-V": -4.5, "PBE0-D3(BJ)": -5.9, "r²SCAN-D4": -4.6, "LC-ωPBE-D3(BJ)": -8.7, "CCSD(T)": -7.4, "ωB97M-V in C-PCM": -4.3}, "log10_of_the_dilute_rate_constant_from_the_separate_reactants_by_ωB97M-V_L_per_mol_s": -4.5}, {"celsius": 80, "barrier_by_ωB97M-V_kJ_per_mol": 108.5, "log10_of_the_rate_per_second_with_1_mol_per_L_of_etchant": {"ωB97M-V": -3.2, "PBE0-D3(BJ)": -4.4, "r²SCAN-D4": -3.3, "LC-ωPBE-D3(BJ)": -6.8, "CCSD(T)": -5.7, "ωB97M-V in C-PCM": -3.1}}], "another_path": {"mechanism": "associative: the centre takes a new group, and the bond breaks afterwards", "points": ["the reactants' complex", "saddle 1", "intermediate 1", {"point": "saddle 4", "what": "Between the two ends of its descents, Si1–Si2 breaks, H14 moves from F4 to O6 and H18 moves from O6 to Si2.", "unstable_mode_per_cm": "1004i", "that_mode_mostly_changes": ["O6–H18", "Si2–H18"], "free_energy_at_25_C_kJ_per_mol": {"ωB97M-V": 108.3, "PBE0-D3(BJ)": 109.1, "r²SCAN-D4": 98.0, "LC-ωPBE-D3(BJ)": 123.6, "CCSD(T)": 124.3, "ωB97M-V in C-PCM": 105.3}, "energy_without_thermal_terms_by_ωB97M-V_kJ_per_mol": 55.8, "centre": "Si1", "centre's_charge": 1.06, "centre's_neighbours": [{"atoms": "Si1–Si2", "group": "SiH₃, which leaves", "length_ang": 3.457, "bond_order": 0.09, "charge": -0.07}, {"atoms": "Si1–F3", "group": "F", "length_ang": 1.643, "bond_order": 0.59, "charge": -0.6, "hydrogen_bonds_accepted": 0, "angle_from_the_leaving_atom": 168}, {"atoms": "Si1–H8", "group": "H", "length_ang": 1.472, "bond_order": 0.92, "charge": -0.17, "angle_from_the_leaving_atom": 82}, {"atoms": "Si1–H9", "group": "H", "length_ang": 1.474, "bond_order": 0.92, "charge": -0.17, "angle_from_the_leaving_atom": 80}, {"atoms": "Si1–H10", "group": "H", "length_ang": 1.476, "bond_order": 0.91, "charge": -0.17, "angle_from_the_leaving_atom": 62}], "other_changing_bonds": [{"atoms": "Si2–H18", "length_ang": 1.934, "bond_order": 0.45}, {"atoms": "F4–H14", "length_ang": 1.341, "bond_order": 0.25}, {"atoms": "O6–H14", "length_ang": 1.071, "bond_order": 0.58}, {"atoms": "O6–H18", "length_ang": 1.171, "bond_order": 0.46}]}, "the products' complex"], "barrier_at_25_C_kJ_per_mol": {"ωB97M-V": 108.3, "PBE0-D3(BJ)": 109.1, "r²SCAN-D4": 98.0, "LC-ωPBE-D3(BJ)": 123.6, "CCSD(T)": 124.3, "ωB97M-V in C-PCM": 105.3}}, "net_reaction": {"about": "That bond's reaction with the neutral reagent, between separate molecules in the continuum with no explicit water, each at 1 mol/L but for water, which is pure. Against eight measured equilibria, ωB97M-V's net reactions are 28 kJ/mol (109%) too favourable for the four in which HF replaces a borate's OH, and 6 (47%) off on average for the rest. Against the NBS tables (Wagman et al., J. Phys. Chem. Ref. Data 11, Suppl. 2, 1982), ωB97M-V in SMD hydrates a lone HF 14 kJ/mol (43%) too weakly, and a water 4 kJ/mol (16%) too strongly, which by itself makes the side with HF too high.", "smiles": "F + [SiH3][SiH3] >> F[SiH3] + [SiH4]", "free_energy_at_25_C_kJ_per_mol": {"ωB97M-V": -116.2, "PBE0-D3(BJ)": -93.1, "r²SCAN-D4": -108.8, "LC-ωPBE-D3(BJ)": -101.3, "CCSD(T)": -111.1, "ωB97M-V in C-PCM": -117.5}, "energy_without_thermal_terms_by_ωB97M-V_kJ_per_mol": -111.5}, "other_saddles_or_held_points": {"about": "These are the structures' own B3LYP-D4 energies, with no thermal terms, above the reactants' complex. None is on the paths above.", "list": [{"between": ["the products' complex", "an intermediate with the bond broken and a new group on the centre"], "is_a_saddle": true, "energy_kJ_per_mol": 82.9, "changing_bonds_ang": ["Si–O 2.21", "Si–H 1.97", "F–H 1.05", "O–H 1.34", "O–H 1.14"]}, {"between": ["intermediate 1", "an intermediate with the bond broken and a new group on the centre"], "is_a_saddle": true, "energy_kJ_per_mol": 90.1, "changing_bonds_ang": ["Si–Si 3.98", "Si–O 3.41"]}]}, "starts_in_the_search": 8800, "series": ["Si–SiH₃, with H or SiH₃ on the centre, in which what changes is the number of SiH₃ groups on the centre", "Si–SiH₃, with H or OH on the centre, in which what changes is the number of OH groups on the centre", "Si–SiH₃, with H or F on the centre, in which what changes is the number of F groups on the centre", "MH₃–M′H₃, in which what changes is the elements M and M′", "Si–SiH₃, with H or NH₂ on the centre, in which what changes is the number of NH₂ groups on the centre", "SiH₃–SiH₃ with each etchant"], "structures_ang": {"the separate cluster": ["Si 0.959 0.636 -0.232", "Si -0.959 -0.636 0.233", "H 0.786 1.385 -1.506", "H 1.211 1.614 0.860", "H 2.148 -0.247 -0.360", "H -1.225 -1.594 -0.873", "H -0.777 -1.407 1.492", "H -2.143 0.249 0.387"], "the reactants' complex": ["Si -0.171 -1.556 -1.373", "Si 1.360 -0.181 -2.503", "F -2.704 0.428 1.263", "F -1.534 -0.565 2.953", "O 1.104 -0.513 2.623", "O 1.414 1.645 0.843", "O -1.168 2.048 -0.187", "H 0.155 -2.984 -1.632", "H -0.131 -1.322 0.090", "H -1.551 -1.296 -1.862", "H 0.934 1.242 -2.466", "H 1.451 -0.603 -3.927", "H 2.713 -0.292 -1.898", "H -2.123 -0.070 2.105", "H 1.328 -1.318 2.132", "H 0.124 -0.563 2.748", "H 0.520 1.772 0.455", "H 1.314 0.883 1.455", "H -1.764 1.430 0.302", "H -1.272 1.816 -1.122"], "saddle 1": ["Si -1.045 -1.328 -0.408", "Si -2.976 0.032 -0.863", "F 2.642 0.670 -1.255", "F 0.700 -2.470 0.001", "O 1.237 0.910 2.215", "O 0.773 2.283 -0.133", "O 2.499 -0.838 0.549", "H -0.839 -0.897 0.998", "H -0.167 -0.761 -1.461", "H -1.631 -2.672 -0.640", "H -2.675 1.499 -0.755", "H -4.133 -0.187 0.065", "H -3.552 -0.134 -2.237", "H 2.592 -0.071 -0.415", "H 0.420 0.472 2.500", "H 0.969 1.457 1.435", "H 1.406 1.740 -0.657", "H -0.097 2.109 -0.525", "H 2.095 -0.275 1.262", "H 1.783 -1.538 0.325"], "intermediate 1": ["Si -0.951 -1.429 -0.389", "Si -2.797 0.085 -0.909", "F 2.555 0.698 -1.275", "F 0.577 -2.503 0.030", "O 1.237 0.892 2.233", "O 0.558 2.227 -0.095", "O 2.511 -0.838 0.554", "H -0.846 -0.917 1.007", "H -0.114 -0.856 -1.482", "H -1.693 -2.696 -0.636", "H -2.350 1.525 -0.818", "H -4.002 0.047 -0.009", "H -3.383 -0.001 -2.291", "H 2.553 -0.004 -0.490", "H 0.457 0.431 2.578", "H 0.899 1.413 1.463", "H 1.187 1.730 -0.659", "H -0.324 2.008 -0.438", "H 2.106 -0.279 1.270", "H 1.821 -1.533 0.358"], "held point 1": ["Si -1.183 -1.416 1.038", "Si 1.242 1.014 2.704", "F 1.859 -0.799 -1.783", "F -2.286 -2.556 0.618", "O -1.185 1.465 -1.801", "O 1.258 1.187 -0.622", "O -0.721 -1.102 -2.696", "H -1.748 -0.122 0.612", "H -1.043 -1.510 2.505", "H 0.060 -1.767 0.330", "H 2.241 2.092 3.118", "H 1.804 -0.107 3.574", "H 0.112 1.433 3.640", "H 1.615 0.079 -1.234", "H -1.139 0.548 -2.167", "H -1.905 1.439 -1.153", "H 1.177 1.051 0.380", "H 0.342 1.385 -0.954", "H 0.230 -1.112 -2.449", "H -0.731 -1.203 -3.660"], "intermediate 2": ["Si 1.355 1.569 -0.532", "Si -2.153 0.319 -2.216", "F 1.848 2.155 -2.008", "F -0.492 -2.844 0.851", "O 1.757 -1.776 1.971", "O 0.588 0.641 1.620", "O -1.632 -0.766 0.827", "H 1.325 0.117 -0.771", "H 0.055 2.236 -0.353", "H 2.435 2.043 0.355", "H -2.677 1.745 -2.376", "H -3.010 -0.315 -3.312", "H -0.884 0.497 -3.048", "H 2.516 -1.888 1.378", "H 1.023 -2.271 1.544", "H -0.945 -0.136 1.159", "H 0.656 1.225 2.391", "H 1.106 -0.179 1.839", "H -1.032 -1.912 0.814", "H -1.836 -0.461 -0.134"], "saddle 2": ["Si 0.953 -2.240 0.427", "Si 0.260 0.849 -2.380", "F -0.271 -1.564 2.367", "F 1.812 -2.738 -0.908", "O -2.352 0.760 -0.190", "O -0.981 0.663 2.094", "O 0.964 1.923 0.772", "H -0.351 -1.892 -0.161", "H 0.979 -3.451 1.267", "H 1.767 -1.110 0.906", "H 0.409 1.875 -3.498", "H 1.656 0.242 -2.479", "H -0.469 -0.220 -3.187", "H -1.550 0.888 -0.770", "H -1.614 0.678 1.318", "H 1.823 1.483 0.877", "H -0.617 -0.512 2.249", "H -0.192 1.160 1.730", "H 0.647 1.635 -0.129", "H -2.869 1.573 -0.305"], "intermediate 3": ["Si 2.477 0.122 -0.637", "Si -1.734 1.214 -1.353", "F 2.677 1.165 -2.011", "F 2.276 -1.012 0.857", "O -1.305 -1.958 -0.601", "O -1.019 0.803 2.242", "O -0.063 -1.501 1.562", "H 1.874 -0.964 -1.448", "H 1.598 1.085 0.070", "H 3.932 0.099 -0.343", "H -1.562 2.070 -0.087", "H -3.005 1.911 -1.833", "H -0.749 2.002 -2.208", "H -1.474 -1.007 -0.931", "H -0.712 -2.350 -1.264", "H -0.454 -0.609 1.872", "H -1.251 1.240 1.395", "H -1.854 0.751 2.735", "H 0.910 -1.320 1.304", "H -0.562 -1.739 0.678"], "saddle 3": ["Si 2.614 -0.082 -0.661", "Si -1.896 1.258 -1.273", "F 2.873 0.714 -2.195", "F 2.355 -0.927 0.963", "O -1.061 -1.731 -0.686", "O -1.154 0.831 2.340", "O -0.093 -1.484 1.521", "H 2.018 -1.276 -1.319", "H 1.722 1.005 -0.181", "H 4.065 -0.054 -0.341", "H -1.816 2.129 -0.017", "H -3.272 1.711 -1.735", "H -1.050 2.140 -2.175", "H -1.370 -0.732 -0.952", "H -0.341 -1.953 -1.303", "H -0.495 -0.640 1.880", "H -1.423 1.273 1.510", "H -1.976 0.733 2.846", "H 0.875 -1.282 1.368", "H -0.576 -1.633 0.408"], "the products' complex": ["Si -0.085 0.047 -2.459", "Si 0.569 2.171 1.011", "F 0.149 1.288 -3.660", "F -0.332 -1.279 -1.171", "O -0.240 -1.385 2.708", "O 1.623 -1.815 0.613", "O -2.237 -1.046 0.727", "H 0.130 -1.044 -3.444", "H -1.463 0.507 -2.154", "H 1.056 0.535 -1.643", "H 1.656 1.169 1.115", "H 0.426 2.876 2.310", "H 0.906 3.161 -0.043", "H 0.491 -1.547 2.073", "H -1.011 -1.244 2.117", "H -0.708 1.503 0.673", "H 0.956 -1.616 -0.083", "H 2.220 -1.051 0.601", "H -1.587 -1.111 -0.009", "H -2.520 -0.119 0.719"], "saddle 4": ["Si -0.406 1.455 1.292", "Si -0.362 1.936 -2.130", "F -0.505 1.564 2.929", "F 2.358 -1.349 -0.273", "O 1.123 -2.251 1.824", "O 0.278 -1.007 -1.444", "O -1.217 -2.313 0.406", "H 0.924 0.889 1.014", "H -1.518 0.575 0.887", "H -0.560 2.836 0.795", "H -1.690 2.614 -1.878", "H -0.354 1.911 -3.645", "H 0.593 3.080 -1.874", "H 1.221 -1.127 -0.950", "H 1.162 -1.576 2.518", "H 1.662 -1.883 1.066", "H -0.389 -1.428 -0.833", "H 0.021 0.129 -1.558", "H -1.891 -1.751 0.818", "H -0.451 -2.303 1.036"]}, "run_times": ["search by a learned potential (OrbMol-v2) plus a model of solvation, 2 runs (12 to 20 atoms): 333 to 1,109 s each on 16 vCPUs (AMD EPYC).", "convergence of saddles, with the descents to their ends, by B3LYP-D4 in C-PCM water, in PySCF, 7 runs (20 atoms): 275 to 396 s each on 8 vCPUs (AMD EPYC, Intel Xeon).", "relaxation of the lowest candidates by B3LYP-D4 in C-PCM water, in PySCF, 6 runs (20 atoms): 30 to 371 s each on 8 vCPUs (AMD EPYC, Intel Xeon).", "vibrations by B3LYP-D4 in C-PCM water, in PySCF, 10 runs (20 atoms): 238 to 366 s each on 16 vCPUs (AMD EPYC, Intel Xeon).", "search by a learned potential (OrbMol-v2) plus a model of solvation, 4 runs (2 to 8 atoms): 11 to 21 s each on 4 vCPUs (AMD EPYC).", "relaxation of the lowest candidates by B3LYP-D4 in C-PCM water, in PySCF, 5 runs (2 to 12 atoms): 12 to 105 s each on 4 vCPUs (AMD EPYC).", "vibrations by B3LYP-D4 in C-PCM water, in PySCF, 5 runs (2 to 12 atoms): 7 to 189 s each on 4 vCPUs (AMD EPYC).", "def2-TZVPD single points in PySCF, in four functionals in SMD water, and in ωB97M-V also in C-PCM and a vacuum, 15 runs (2 to 20 atoms): 11 to 374 s each on 4 vCPUs (AMD EPYC, Intel Xeon)."]}